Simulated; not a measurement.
{"formula": "Ca2CdTeO6", "space_group": "P2_1/c", "property": "infrared spectrum", "method": {"name": "r²SCAN, from the harmonic vibrations at Γ and the Born charges", "program": "dft", "known_error": "In our tests of r²SCAN on 200 measured infrared and Raman lines of 41 crystals, half of the frequencies were within 1.6% and nine in ten within 7%, soft ones worst, but no intensity was compared with a measurement."}, "notes": ["By symmetry, the optical modes are 12Ag + 12Bg, seen in Raman spectra alone; and 17Au + 16Bu, seen in infrared spectra alone.", "Only a few kinds of bond are examined in naming a mode's motion, so it may also stretch others.", "The lines are at their harmonic, transverse frequencies. Stability away from Γ wasn't calculated. Intensities are areas, averaged over directions and for a mole of the formula as it's written. A relative one has the largest as 100, and is null where symmetry forbids the line. Brackets give the direction of the field that is absorbed. Only the main shares of the kinetic energy are given.", "The values leave out spin–orbit coupling.", "The remaining notes are on the crystal's structure and ground state.", "The gap in r²SCAN is typically 20 to 30% too narrow, by our tests."], "structure": {"cell": {"a": 5.541, "b": 5.798, "c": 9.644, "beta": 124.38}, "sites": [["Ca", "4e", 0.2279, 0.058, 0.7452], ["Cd", "2a", 0, 0, 0], ["Te", "2d", 0.5, 0, 0.5], ["O", "4e", 0.1656, 0.1772, 0.4503], ["O", "4e", 0.2608, 0.7247, 0.4296], ["O", "4e", 0.3885, 0.0547, 0.2733]], "relaxed_in": "r²SCAN", "starting_structure": "a calculated one from the Open Quantum Materials Database"}, "values": {"infrared_active_lines": 33, "strongest_line_cm-1": 411, "its_intensity_km_per_mol": 1021, "total_intensity_km_per_mol": 6630, "highest_polar_longitudinal_frequency_cm-1": 728, "lines": [{"frequency_cm-1": 87, "symmetry": "Au (∥ b)", "relative_intensity": 2, "raman_active": false, "kinetic_energy": "Te 42%, O 33%, Ca 18%", "motion": "shifts TeO₆ groups"}, {"frequency_cm-1": 94, "symmetry": "Bu (⊥ b)", "relative_intensity": 10, "raman_active": false, "kinetic_energy": "Cd 47%, Te 26%, O 25%"}, {"frequency_cm-1": 99, "symmetry": "Au (∥ b)", "relative_intensity": 1, "raman_active": false, "kinetic_energy": "Cd 86%"}, {"frequency_cm-1": 120, "symmetry": "Au (∥ b)", "relative_intensity": 0, "raman_active": false, "kinetic_energy": "Cd 79%"}, {"frequency_cm-1": 121, "symmetry": "Bu (⊥ b)", "relative_intensity": 13, "raman_active": false, "kinetic_energy": "Cd 46%, Ca 20%, O 20%"}, {"frequency_cm-1": 122, "symmetry": "Ag", "relative_intensity": null, "raman_active": true, "kinetic_energy": "Ca 53%, O 47%"}, {"frequency_cm-1": 131, "symmetry": "Bg", "relative_intensity": null, "raman_active": true, "kinetic_energy": "O 72%, Ca 28%", "motion": "turns TeO₆ groups"}, {"frequency_cm-1": 145, "symmetry": "Ag", "relative_intensity": null, "raman_active": true, "kinetic_energy": "O 77%, Ca 23%", "motion": "turns TeO₆ groups"}, {"frequency_cm-1": 147, "symmetry": "Bu (⊥ b)", "relative_intensity": 6, "raman_active": false, "kinetic_energy": "Cd 59%, Ca 21%"}, {"frequency_cm-1": 156, "symmetry": "Au (∥ b)", "relative_intensity": 0, "raman_active": false, "kinetic_energy": "Ca 74%"}, {"frequency_cm-1": 165, "symmetry": "Bu (⊥ b)", "relative_intensity": 8, "raman_active": false, "kinetic_energy": "Cd 57%, Te 22%"}, {"frequency_cm-1": 169, "symmetry": "Au (∥ b)", "relative_intensity": 10, "raman_active": false, "kinetic_energy": "Cd 34%, Te 33%, O 26%"}, {"frequency_cm-1": 174, "symmetry": "Bu (⊥ b)", "relative_intensity": 31, "raman_active": false, "kinetic_energy": "Ca 53%, Cd 17%, O 16%"}, {"frequency_cm-1": 190, "symmetry": "Au (∥ b)", "relative_intensity": 0, "raman_active": false, "kinetic_energy": "Cd 34%, Te 26%, Ca 25%"}, {"frequency_cm-1": 190, "symmetry": "Ag", "relative_intensity": null, "raman_active": true, "kinetic_energy": "Ca 93%"}, {"frequency_cm-1": 191, "symmetry": "Bg", "relative_intensity": null, "raman_active": true, "kinetic_energy": "Ca 68%, O 32%"}, {"frequency_cm-1": 203, "symmetry": "Bu (⊥ b)", "relative_intensity": 44, "raman_active": false, "kinetic_energy": "Ca 56%, O 34%"}, {"frequency_cm-1": 213, "symmetry": "Bg", "relative_intensity": null, "raman_active": true, "kinetic_energy": "O 64%, Ca 36%", "motion": "turns TeO₆ groups"}, {"frequency_cm-1": 220, "symmetry": "Bg", "relative_intensity": null, "raman_active": true, "kinetic_energy": "Ca 55%, O 45%"}, {"frequency_cm-1": 220, "symmetry": "Au (∥ b)", "relative_intensity": 5, "raman_active": false, "kinetic_energy": "O 43%, Ca 42%"}, {"frequency_cm-1": 238, "symmetry": "Au (∥ b)", "relative_intensity": 23, "raman_active": false, "kinetic_energy": "Ca 39%, O 36%, Te 23%"}, {"frequency_cm-1": 251, "symmetry": "Ag", "relative_intensity": null, "raman_active": true, "kinetic_energy": "O 65%, Ca 35%", "motion": "turns TeO₆ groups"}, {"frequency_cm-1": 258, "symmetry": "Ag", "relative_intensity": null, "raman_active": true, "kinetic_energy": "Ca 73%, O 27%"}, {"frequency_cm-1": 259, "symmetry": "Bu (⊥ b)", "relative_intensity": 2, "raman_active": false, "kinetic_energy": "Ca 53%, O 23%"}, {"frequency_cm-1": 262, "symmetry": "Bg", "relative_intensity": null, "raman_active": true, "kinetic_energy": "Ca 66%, O 34%"}, {"frequency_cm-1": 281, "symmetry": "Au (∥ b)", "relative_intensity": 3, "raman_active": false, "kinetic_energy": "O 48%, Ca 36%"}, {"frequency_cm-1": 283, "symmetry": "Bg", "relative_intensity": null, "raman_active": true, "kinetic_energy": "O 65%, Ca 35%", "motion": "turns TeO₆ groups"}, {"frequency_cm-1": 296, "symmetry": "Bu (⊥ b)", "relative_intensity": 0, "raman_active": false, "kinetic_energy": "O 69%, Te 18%", "motion": "bends TeO₆ groups"}, {"frequency_cm-1": 300, "symmetry": "Ag", "relative_intensity": null, "raman_active": true, "kinetic_energy": "O 83%, Ca 17%", "motion": "turns TeO₆ groups"}, {"frequency_cm-1": 314, "symmetry": "Au (∥ b)", "relative_intensity": 0, "raman_active": false, "kinetic_energy": "O 79%", "motion": "bends TeO₆ groups"}, {"frequency_cm-1": 340, "symmetry": "Bu (⊥ b)", "relative_intensity": 0, "raman_active": false, "kinetic_energy": "O 57%, Ca 24%, Te 19%", "motion": "bends TeO₆ groups"}, {"frequency_cm-1": 348, "symmetry": "Au (∥ b)", "relative_intensity": 8, "raman_active": false, "kinetic_energy": "O 81%", "motion": "bends TeO₆ groups"}, {"frequency_cm-1": 360, "symmetry": "Bu (⊥ b)", "relative_intensity": 6, "raman_active": false, "kinetic_energy": "O 80%", "motion": "bends TeO₆ groups"}, {"frequency_cm-1": 387, "symmetry": "Au (∥ b)", "relative_intensity": 66, "raman_active": false, "kinetic_energy": "O 71%, Te 26%", "motion": "bends TeO₆ groups"}, {"frequency_cm-1": 394, "symmetry": "Bu (⊥ b)", "relative_intensity": 68, "raman_active": false, "kinetic_energy": "O 77%, Te 20%", "motion": "bends TeO₆ groups"}, {"frequency_cm-1": 403, "symmetry": "Ag", "relative_intensity": null, "raman_active": true, "kinetic_energy": "O 96%", "motion": "bends TeO₆ groups"}, {"frequency_cm-1": 411, "symmetry": "Bu (⊥ b)", "relative_intensity": 100, "raman_active": false, "kinetic_energy": "O 72%, Te 23%", "motion": "bends TeO₆ groups"}, {"frequency_cm-1": 417, "symmetry": "Bg", "relative_intensity": null, "raman_active": true, "kinetic_energy": "O 96%", "motion": "bends TeO₆ groups"}, {"frequency_cm-1": 435, "symmetry": "Ag", "relative_intensity": null, "raman_active": true, "kinetic_energy": "O 100%", "motion": "bends TeO₆ groups"}, {"frequency_cm-1": 440, "symmetry": "Au (∥ b)", "relative_intensity": 13, "raman_active": false, "kinetic_energy": "O 75%, Te 19%", "motion": "bends TeO₆ groups"}, {"frequency_cm-1": 451, "symmetry": "Ag", "relative_intensity": null, "raman_active": true, "kinetic_energy": "O 99%", "motion": "bends TeO₆ groups"}, {"frequency_cm-1": 452, "symmetry": "Bu (⊥ b)", "relative_intensity": 6, "raman_active": false, "kinetic_energy": "O 83%", "motion": "bends TeO₆ groups"}, {"frequency_cm-1": 456, "symmetry": "Bg", "relative_intensity": null, "raman_active": true, "kinetic_energy": "O 97%", "motion": "bends TeO₆ groups"}, {"frequency_cm-1": 465, "symmetry": "Bg", "relative_intensity": null, "raman_active": true, "kinetic_energy": "O 99%", "motion": "bends TeO₆ groups"}, {"frequency_cm-1": 477, "symmetry": "Au (∥ b)", "relative_intensity": 8, "raman_active": false, "kinetic_energy": "O 87%", "motion": "bends TeO₆ groups"}, {"frequency_cm-1": 552, "symmetry": "Ag", "relative_intensity": null, "raman_active": true, "kinetic_energy": "O 100%", "motion": "stretches Te–O antisymmetrically"}, {"frequency_cm-1": 560, "symmetry": "Ag", "relative_intensity": null, "raman_active": true, "kinetic_energy": "O 100%", "motion": "stretches Te–O antisymmetrically"}, {"frequency_cm-1": 568, "symmetry": "Bg", "relative_intensity": null, "raman_active": true, "kinetic_energy": "O 100%", "motion": "stretches Te–O antisymmetrically"}, {"frequency_cm-1": 616, "symmetry": "Bu (⊥ b)", "relative_intensity": 40, "raman_active": false, "kinetic_energy": "O 92%", "motion": "stretches Te–O antisymmetrically"}, {"frequency_cm-1": 620, "symmetry": "Au (∥ b)", "relative_intensity": 76, "raman_active": false, "kinetic_energy": "O 91%", "motion": "stretches Te–O antisymmetrically"}, {"frequency_cm-1": 628, "symmetry": "Bu (⊥ b)", "relative_intensity": 37, "raman_active": false, "kinetic_energy": "O 91%", "motion": "stretches Te–O antisymmetrically"}, {"frequency_cm-1": 632, "symmetry": "Au (∥ b)", "relative_intensity": 4, "raman_active": false, "kinetic_energy": "O 87%", "motion": "stretches Te–O antisymmetrically"}, {"frequency_cm-1": 652, "symmetry": "Bu (⊥ b)", "relative_intensity": 52, "raman_active": false, "kinetic_energy": "O 92%", "motion": "stretches Te–O antisymmetrically"}, {"frequency_cm-1": 653, "symmetry": "Au (∥ b)", "relative_intensity": 3, "raman_active": false, "kinetic_energy": "O 90%", "motion": "stretches Te–O antisymmetrically"}, {"frequency_cm-1": 667, "symmetry": "Bg", "relative_intensity": null, "raman_active": true, "kinetic_energy": "O 98%", "motion": "stretches Te–O antisymmetrically"}, {"frequency_cm-1": 702, "symmetry": "Bg", "relative_intensity": null, "raman_active": true, "kinetic_energy": "O 100%", "motion": "stretches Te–O symmetrically"}, {"frequency_cm-1": 707, "symmetry": "Ag", "relative_intensity": null, "raman_active": true, "kinetic_energy": "O 100%", "motion": "stretches Te–O symmetrically"}]}, "ground_state": {"method": "r²SCAN", "program": "dft", "energy_above_hull_meV_per_atom": 0, "magnetic_order": "none"}, "notes_on_the_results": {"notes": ["The Born charges, as means over directions and each element's atoms, are 2.43 for Ca, 2.58 for Cd, 5.00 for Te and −2.07 for O. A line's dipole needn't follow from the mean Born charges, since their principal values run from −2.91 to −1.56 for O."]}, "run_times": {"this_property": ["r²SCAN DFPT Γ-point phonons, permittivity and Born charges with their ground state (20 atoms, 60 k-points, further k-points of its own for the field's response): 67 s on 16 vCPUs (AMD EPYC)."]}}